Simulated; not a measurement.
{"material": "amorphous SiO₂/largely crystalline HfO₂ with an oxide layer of 50% Ge and 50% Nb", "family": "dipole layers between amorphous silica and largely crystalline hafnia", "design": {"dopant": "Nb", "codopant": "Ge", "share": 50}, "added_cations_1e14_per_cm2": {"Ge": 3.63, "Nb": 3.63}, "method": "Learned potentials made this structure. NEP89 quenched the two films, and PET-MAD relaxed them, and then, with every mass set to 25 u, melted the middle of the stack at 5000 K, held it at 3200 K for 4.5 ps, cooled it to 1400 K in 9 ps and then to 100 K, and relaxed it. r²SCAN at 500 eV (PAW, Γ point, dipole correction) then relaxed it for up to 12 steps, towards 0.12 eV/Å. Atoms tagged 0 stayed where the potentials put them, and those tagged 2 moved as one body. The undoped stacks' and crystalline oxides' values were calculated beforehand in the DFT code, with the same PAW files. A threshold shift is the vacuum step of a blank, which is the same stack with a layer of HfO₂, less this stack's.", "check_against_measurements": "This method missed its check: for six elements, differences between mean shifts were 0.32 V off, where 0.25 was allowed and predicting no change gives 0.44. That supports a large change's direction, and not its size. The other quantities are unchecked. No measured shift was compared for Ge. No measured shift was compared for Nb.", "limits": "There is no silicon channel, gate metal or fixed charge, and the layer was put at the interface by hand. The potentials have no explicit long-range electrostatics. PET-MAD's energies favour large dipoles more than r²SCAN's do, so it probably exaggerates differences between layers. The slab's free faces can set its gap. The melt's height is fixed by an assumed volume for each oxide, which the added thickness mostly repeats.", "note": "This is one small glass. Its step scatters from glass to glass by 0.6 to 1.2 V, depending on the layer, so only the mean of many is a prediction. A state's shares are as the DFT code divides it among the atoms, and another division would give other shares.", "zero_of_the_shifts": "The blank only adds HfO₂ to HfO₂, which should shift nothing, yet its vacuum step lies 0.26 ± 0.05 V from that of the stack with no layer, for an unknown cause. So the zero of these shifts is unsure by about that much, and those from the blank were mostly more negative than the measured ones. This layer's mean shift is negative from the blank and positive from the stack with no layer, so the calculation doesn't show which way it moves a threshold.", "threshold_shift_of_all_cells_V": {"mean": -0.135, "standard_error": 0.064, "cells": 125, "mean_from_the_stack_with_no_layer": 0.124}, "r2SCAN": {"vacuum_step_hafnia_less_silica_eV": -1.881, "slab_gap_eV": 3.926, "highest_filled_state_shares": {"O": 0.96, "Si": 0.0, "Hf": 0.01, "Ge": 0.0, "Nb": 0.02}, "lowest_empty_state_shares": {"O": 0.33, "Si": 0.01, "Hf": 0.01, "Ge": 0.02, "Nb": 0.63}, "threshold_shift_V": 0.71, "largest_force_left_eV_per_angstrom": 0.111, "dopants": {"Ge": {"effective_coordination_number": 4.3, "oxygen_bond_angstrom": 1.782, "share_of_its_oxygens_on_Si": 0.0, "share_of_its_oxygens_on_Hf": 0.81}, "Nb": {"effective_coordination_number": 4.37, "oxygen_bond_angstrom": 1.893, "share_of_its_oxygens_on_Si": 0.28, "share_of_its_oxygens_on_Hf": 0.39}}, "Si_O_Si_bridges": 45, "oxygens_on_one_Si": 6, "O_O_bonds": 0}, "structure_from_the_learned_potentials": {"cell_angstrom": [10.5, 10.5, 29.0], "elements": "O O O O O Si Si O O O O O O O Si O O Si O O O Si Si Si Si O O Si O O O Si O Si O O O O O O O Si O O O Si O Si O O Si Si O O Si O Si O O Si Si O O O Si O Si O O Si O Si Hf Hf Hf Hf Hf O O O O Hf O O Hf O Hf Hf Hf O O O O Hf O Hf O O O O O O O O O O O O O O O Hf Hf O Hf O Hf O O O Hf O Hf O O O O Hf O Hf O Hf Hf Hf O O O O O O O O O Hf Ge O O O Nb O O Ge O Ge O O O Nb Nb Nb O O O O O O O Ge O O", "tags": "11101111001111100001111010001011000001101101100001000001001011000110000121212121212221212211122211122221221121121221221211112211111121221221221111111111111111111111111111", "positions_angstrom": [[4.09, 8.466, 11.916], [2.747, 7.345, 10.042], [2.125, 4.621, 9.833], [6.349, 4.383, 5.529], [6.95, 8.863, 9.159], [3.746, 6.992, 11.302], [2.024, 4.631, 11.454], [5.149, 6.21, 11.084], [3.03, 7.819, 5.881], [0.044, 4.913, 8.259], [10.064, 0.296, 9.816], [8.4, 5.834, 13.716], [8.087, 9.848, 11.3], [7.368, 4.623, 11.038], [3.126, 9.789, 11.848], [4.617, 9.996, 6.05], [5.6, 1.878, 5.535], [1.66, 4.864, 8.316], [2.139, 3.711, 7.283], [2.851, 5.887, 12.108], [7.647, 7.209, 11.139], [5.86, 2.888, 13.799], [2.481, 8.719, 9.202], [7.954, 4.515, 5.793], [6.67, 6.031, 10.557], [3.749, 8.804, 8.23], [10.024, 2.492, 7.215], [2.183, 3.877, 5.662], [6.695, 2.684, 9.549], [4.959, 3.397, 7.608], [10.189, 0.266, 12.517], [7.867, 3.147, 10.516], [3.728, 3.622, 5.233], [8.817, 10.15, 5.929], [9.662, 0.844, 5.198], [1.021, 2.878, 5.067], [1.15, 9.013, 8.228], [5.267, 2.87, 12.282], [6.546, 6.298, 8.952], [2.187, 6.271, 7.721], [0.494, 4.863, 12.008], [3.964, 2.261, 11.535], [5.723, 0.973, 8.008], [9.487, 8.344, 9.59], [2.061, 9.509, 13.027], [6.803, 7.678, 8.08], [1.872, 5.429, 5.254], [10.202, 9.527, 8.712], [5.679, 7.827, 6.911], [3.791, 0.74, 12.084], [5.149, 3.364, 5.981], [10.038, 2.383, 5.587], [9.385, 9.998, 7.431], [8.171, 4.303, 7.409], [5.798, 0.552, 6.426], [4.186, 2.238, 9.916], [9.48, 3.697, 8.157], [8.848, 3.365, 5.047], [8.398, 1.922, 11.446], [4.233, 8.568, 6.716], [8.052, 8.565, 10.349], [9.217, 3.328, 9.661], [7.244, 10.468, 6.046], [8.555, 5.945, 5.277], [9.135, 7.288, 5.996], [2.674, 3.202, 11.896], [5.343, 2.336, 8.784], [8.223, 7.359, 7.355], [0.26, 7.228, 6.174], [1.817, 6.752, 6.209], [8.934, 8.699, 5.194], [9.227, 0.517, 11.237], [0.995, 1.351, 23.517], [5.064, 4.857, 19.855], [3.59, 3.101, 22.432], [0.072, 8.252, 19.755], [8.838, 6.601, 22.409], [3.821, 3.245, 20.373], [2.473, 4.85, 22.136], [6.384, 6.363, 19.669], [7.718, 4.852, 22.124], [2.591, 3.08, 18.46], [4.96, 3.105, 23.905], [7.402, 10.096, 23.942], [6.254, 1.35, 23.528], [6.339, 3.278, 19.744], [3.59, 6.603, 22.429], [7.844, 2.956, 18.492], [8.836, 10.101, 22.408], [2.147, 3.099, 23.953], [8.995, 9.834, 14.727], [1.166, 6.499, 19.933], [3.889, 6.622, 20.304], [6.255, 4.851, 23.525], [10.205, 3.101, 23.884], [0.999, 4.849, 23.519], [6.559, 5.664, 17.008], [1.042, 4.867, 17.967], [1.116, 3.178, 19.882], [5.0, 1.357, 21.946], [5.0, 8.351, 21.945], [7.404, 6.601, 23.94], [2.145, 6.602, 23.945], [4.239, 9.971, 20.177], [7.719, 8.35, 22.121], [10.247, 1.354, 21.927], [1.514, 8.375, 18.247], [9.116, 3.166, 20.316], [10.248, 8.355, 21.929], [7.018, 8.61, 18.815], [9.597, 2.293, 15.883], [6.256, 8.349, 23.524], [7.865, 6.656, 18.227], [7.403, 3.102, 23.942], [0.999, 8.352, 23.516], [8.795, 4.764, 18.304], [3.588, 10.104, 22.428], [4.959, 10.104, 23.9], [4.026, 8.211, 18.311], [2.144, 10.102, 23.949], [8.024, 1.028, 15.42], [9.095, 6.602, 20.208], [4.93, 1.528, 19.829], [6.58, 0.712, 19.045], [10.206, 6.602, 23.883], [4.959, 6.603, 23.905], [1.148, 1.416, 17.793], [2.765, 9.932, 18.523], [9.524, 7.942, 18.042], [2.623, 6.658, 18.428], [3.681, 4.851, 18.408], [10.306, 4.875, 19.768], [8.836, 3.102, 22.409], [0.139, 1.387, 19.833], [2.472, 1.354, 22.134], [10.247, 4.85, 21.931], [6.985, 2.272, 16.794], [2.474, 8.355, 22.135], [4.998, 4.856, 21.946], [9.022, 9.889, 20.198], [10.203, 10.107, 23.882], [7.718, 1.351, 22.13], [1.159, 0.683, 14.945], [5.294, 8.162, 19.837], [1.48, 5.008, 16.228], [5.725, 7.162, 14.575], [1.088, 10.095, 19.944], [9.042, 1.352, 18.635], [5.043, 1.293, 16.357], [4.68, 2.252, 14.791], [2.459, 9.865, 10.355], [0.74, 1.867, 16.135], [3.62, 0.163, 16.852], [7.969, 10.178, 18.774], [10.479, 7.763, 13.119], [6.141, 4.375, 14.326], [2.947, 1.287, 19.36], [0.435, 9.698, 13.958], [6.833, 5.996, 15.117], [10.157, 6.001, 13.35], [7.169, 1.961, 13.924], [0.362, 5.276, 14.942], [6.238, 0.036, 15.814], [2.591, 6.285, 16.407], [4.563, 2.405, 17.912], [0.43, 8.598, 15.605], [1.965, 3.254, 16.189], [9.302, 8.655, 16.262], [8.551, 10.077, 17.088], [8.235, 7.256, 16.111]]}, "structure_after_r2SCAN": {"cell_angstrom": [10.5, 10.5, 29.0], "elements": "O O O O O Si Si O O O O O O O Si O O Si O O O Si Si Si Si O O Si O O O Si O Si O O O O O O O Si O O O Si O Si O O Si Si O O Si O Si O O Si Si O O O Si O Si O O Si O Si Hf Hf Hf Hf Hf O O O O Hf O O Hf O Hf Hf Hf O O O O Hf O Hf O O O O O O O O O O O O O O O Hf Hf O Hf O Hf O O O Hf O Hf O O O O Hf O Hf O Hf Hf Hf O O O O O O O O O Hf Ge O O O Nb O O Ge O Ge O O O Nb Nb Nb O O O O O O O Ge O O", "tags": "11101111001111100001111010001011000001101101100001000001001011000110000121212121212221212211122211122221221121121221221211112211111121221221221111111111111111111111111111", "positions_angstrom": [[4.085, 8.455, 11.908], [2.736, 7.337, 10.041], [2.125, 4.629, 9.829], [6.349, 4.383, 5.529], [6.952, 8.864, 9.158], [3.739, 6.979, 11.296], [1.992, 4.628, 11.444], [5.146, 6.207, 11.083], [3.03, 7.819, 5.881], [0.044, 4.913, 8.259], [10.056, 0.303, 9.796], [8.341, 5.902, 13.659], [8.102, 9.845, 11.3], [7.364, 4.627, 11.028], [3.14, 9.789, 11.833], [4.617, 9.996, 6.05], [5.6, 1.878, 5.535], [1.66, 4.864, 8.316], [2.139, 3.711, 7.283], [2.844, 5.867, 12.1], [7.645, 7.21, 11.129], [5.792, 3.035, 13.732], [2.478, 8.712, 9.198], [7.954, 4.515, 5.793], [6.663, 6.032, 10.551], [3.749, 8.804, 8.23], [10.024, 2.492, 7.215], [2.183, 3.877, 5.662], [6.673, 2.691, 9.554], [4.959, 3.397, 7.608], [10.213, 0.308, 12.472], [7.856, 3.15, 10.508], [3.728, 3.622, 5.233], [8.817, 10.15, 5.929], [9.662, 0.844, 5.198], [1.021, 2.878, 5.067], [1.15, 9.013, 8.228], [5.203, 2.936, 12.22], [6.538, 6.304, 8.951], [2.187, 6.271, 7.721], [0.462, 4.887, 11.978], [3.917, 2.268, 11.498], [5.723, 0.973, 8.008], [9.491, 8.342, 9.594], [2.073, 9.536, 13.014], [6.803, 7.678, 8.08], [1.872, 5.429, 5.254], [10.202, 9.527, 8.712], [5.679, 7.827, 6.911], [3.806, 0.744, 12.049], [5.149, 3.364, 5.981], [10.038, 2.383, 5.587], [9.385, 9.998, 7.431], [8.171, 4.303, 7.409], [5.798, 0.552, 6.426], [4.151, 2.237, 9.885], [9.48, 3.697, 8.157], [8.848, 3.365, 5.047], [8.387, 1.92, 11.43], [4.233, 8.568, 6.716], [8.054, 8.566, 10.346], [9.206, 3.324, 9.657], [7.244, 10.468, 6.046], [8.555, 5.945, 5.277], [9.135, 7.288, 5.996], [2.605, 3.175, 11.868], [5.33, 2.335, 8.78], [8.223, 7.359, 7.355], [0.26, 7.228, 6.174], [1.817, 6.752, 6.209], [8.934, 8.699, 5.194], [9.226, 0.528, 11.211], [1.035, 1.449, 23.422], [5.068, 4.955, 19.755], [3.629, 3.2, 22.337], [0.068, 8.35, 19.654], [8.878, 6.699, 22.314], [3.834, 3.345, 20.278], [2.513, 4.948, 22.042], [6.375, 6.466, 19.557], [7.758, 4.95, 22.029], [2.594, 3.171, 18.362], [5.0, 3.204, 23.811], [7.442, 10.194, 23.847], [6.294, 1.448, 23.433], [6.342, 3.378, 19.612], [3.63, 6.701, 22.334], [7.852, 3.063, 18.379], [8.876, 10.199, 22.313], [2.186, 3.197, 23.858], [8.972, 9.932, 14.641], [1.174, 6.595, 19.831], [3.899, 6.72, 20.214], [6.295, 4.949, 23.431], [10.244, 3.199, 23.789], [1.039, 4.947, 23.424], [6.53, 5.751, 16.927], [1.022, 4.956, 17.871], [1.13, 3.276, 19.797], [5.039, 1.456, 21.852], [5.04, 8.45, 21.85], [7.443, 6.699, 23.845], [2.185, 6.7, 23.851], [4.239, 10.068, 20.093], [7.759, 8.449, 22.026], [10.286, 1.453, 21.832], [1.505, 8.476, 18.158], [9.13, 3.267, 20.213], [10.287, 8.453, 21.834], [7.016, 8.714, 18.746], [9.564, 2.403, 15.831], [6.296, 8.447, 23.429], [7.851, 6.747, 18.123], [7.443, 3.2, 23.847], [1.038, 8.45, 23.422], [8.797, 4.87, 18.214], [3.628, 10.202, 22.334], [4.999, 10.202, 23.806], [4.025, 8.303, 18.221], [2.184, 10.2, 23.855], [7.996, 1.136, 15.305], [9.113, 6.699, 20.12], [4.931, 1.631, 19.732], [6.557, 0.799, 18.947], [10.245, 6.7, 23.788], [4.999, 6.701, 23.81], [1.123, 1.531, 17.712], [2.761, 10.03, 18.446], [9.496, 8.059, 17.948], [2.616, 6.762, 18.324], [3.667, 4.951, 18.322], [10.32, 4.971, 19.669], [8.876, 3.2, 22.314], [0.14, 1.492, 19.732], [2.511, 1.452, 22.039], [10.287, 4.948, 21.836], [6.96, 2.336, 16.718], [2.514, 8.453, 22.041], [5.037, 4.954, 21.851], [9.028, 9.989, 20.105], [10.243, 10.205, 23.788], [7.758, 1.449, 22.036], [1.147, 0.78, 14.885], [5.292, 8.262, 19.742], [1.448, 5.102, 16.139], [5.663, 7.318, 14.521], [1.086, 10.199, 19.851], [9.028, 1.449, 18.56], [5.036, 1.393, 16.268], [4.638, 2.377, 14.734], [2.462, 9.858, 10.348], [0.712, 1.974, 16.051], [3.624, 0.264, 16.784], [7.96, 10.282, 18.689], [10.443, 7.817, 13.082], [5.994, 4.55, 14.218], [2.948, 1.38, 19.271], [0.446, 9.757, 13.921], [6.76, 6.13, 15.03], [10.097, 6.058, 13.278], [7.15, 2.178, 13.872], [0.297, 5.376, 14.887], [6.218, 0.153, 15.651], [2.562, 6.379, 16.308], [4.552, 2.509, 17.825], [0.39, 8.698, 15.564], [1.94, 3.353, 16.089], [9.242, 8.773, 16.18], [8.496, 10.194, 16.996], [8.168, 7.384, 16.03]]}, "run_times": ["melt and quench of 2 cells with the learned potential PET-MAD, 64 runs (170 atoms): 2,487 to 5,472 s each on 4 vCPUs (AMD EPYC, Intel Xeon).", "r²SCAN relaxation, 128 runs (170 atoms): 121 to 1,749 s each on 16 vCPUs (AMD EPYC, Intel Xeon).", "HSE06 single point, 4 runs (170 atoms): 461 to 986 s each on 16 vCPUs (AMD EPYC, Intel Xeon)."]}